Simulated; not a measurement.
{"material": "Pm-3m NiAl(110) on P6/mmm ThNi₂(10-10)", "family": "joints between two conductors", "design": {"substrate": "ThNi2", "film": "NiAl", "fit": 1}, "method": "One abrupt interface between two stoichiometric slabs in vacuum, at 0 K, with the film strained to the substrate. Indices are on the axes of each space group's standard setting. Each crystal was relaxed beforehand in r²SCAN+rVV10 in VASP. The learned potential PET-MAD ranked its faces and endings, and with D3 chose the arrangement, and but for magnetic metals and some other magnets set the film's thinning and inner displacements and each slab's far face, which DFT holds as they are. r²SCAN+rVV10 in our DFT code (PAW, 480 eV, dipole correction) relaxed up to 6 Å on each side of the interface, and the same atoms of each slab alone, for up to three pairs of endings. The values are those of the pair with the highest work of separation less the cost of its two cuts, which is the potential's less what the bare slabs gain in DFT.", "check_against_measurements": {"summary": "The works were compared with published values for 30 pairs. The 6 pairs of solid elements, whose values rest on estimated surface energies, were 0.27 J/m² off (root mean square), but the 24 of a metal on a carbide, nitride or boride, mostly measured as liquid drops and then raised by 28% (the median by which the solid metals' calculated surface energies exceed their liquids' measured surface tensions), were 1.3 J/m² too high on average, and their differences hardly beat predicting none (1.15 against 1.26 J/m²). The work functions of 41 faces, nearly all of elements, were 0.31 eV off, and 0.11 eV too low on average. Works between other compounds, and the distance, are unchecked. About a fifth of the library was added after this comparison: most of its magnets, ordered alloys and semimetals, every crystal of over 24 atoms, and those with Pr, Nd or a noble gas.", "properties": {"work of separation": {"bar": "missed, with an error in a change of 1.18 J/m², against a bar of 0.45 and 1.44 for predicting no change", "least_change_taken_as_resolved": "1.45 J/m²"}, "contact potential": {"bar": "missed, with an error in a change of 0.41 eV, against a bar of 0.30 and 0.82 for predicting no change", "least_change_taken_as_resolved": "0.45 eV"}}}, "warnings": ["Nothing tests how far the two crystals would react in time, or whether this interface could be grown. Other faces, endings or oxygen contents can give very different values."], "caution": "Some of these results are doubtful; see the notes after them.", "substrate": {"formula": "ThNi2", "space_group": "P6/mmm", "lattice_lengths_A": [4.066, 4.066, 3.759], "face": "(10-10)", "cells_in_the_ending": 1, "outer_planes_before_relaxing": "Ni, Ni at 1.2 Å, Th at 2.3 Å", "on_the_relaxed_bare_face": "each element's outermost atom lies at a depth of 0.0 Å for Ni and 1.5 Å for Th", "bare_work_function_eV": 4.71}, "film": {"formula": "NiAl", "space_group": "Pm-3m", "lattice_lengths_A": [2.857, 2.857, 2.857], "face": "(110)", "cells_in_the_ending": 1, "outer_planes_before_relaxing": "NiAl, NiAl at 2.0 Å", "on_the_relaxed_bare_face": "each element's outermost atom lies at a depth of 0.0 Å for Al and 0.2 Å for Ni", "note": "The lattice lengths are the unstrained crystal's, and the bare levels the strained film's.", "bare_work_function_eV": 4.9}, "fit": "4 cells of NiAl(110) on 3 of ThNi₂(10-10), with [1-10] along [1-210], in 45.8 Å² and 84 atoms; the film is strained by +0.6% and −1.3% in the plane and +0.7% along its normal", "values": {"work_of_separation_J_per_m2": 3.93, "shortest_distance_across_A": 2.35, "contact_potential_eV": 0.2}, "standard_errors": {}, "definitions": {"work_of_separation_J_per_m2": "The energy to part the interface into two relaxed slabs, with the film still strained.", "shortest_distance_across_A": "The shortest distance between an atom of the substrate and one of the film.", "contact_potential_eV": "The film's work function less the substrate's, on the bare faces that join."}, "search": ["the learned potential PET-MAD, with D3's dispersion, relaxed 30 placings of 3 pairs of endings, and has a work of separation of 4.02 J/m² for this one", "ThNi₂ ends, before relaxing and in one cell of its face, in Ni, Ni at 1.2 Å, Th at 2.3 Å", "NiAl ends, before relaxing and in one cell of its face, in NiAl, NiAl at 2.0 Å"], "other_endings": ["in the same DFT with ThNi₂ ending in Ni, Th at 1.2 Å, Ni at 2.3 Å, which ranks 0.29 J/m² behind: contact potential +0.58 eV and work of separation 3.56 J/m², with a bare work function of 4.32 eV for ThNi₂ and Al–Ni nearest across (its joined cell's furthest atom, of Ni, moved 0.79 Å)", "in the same DFT with ThNi₂ ending in Th, Ni at 1.2 Å, Ni at 2.3 Å, which ranks 1.23 J/m² behind: contact potential +1.82 eV and work of separation 2.71 J/m², with a bare work function of 3.08 eV for ThNi₂ and Al–Ni nearest across (its joined cell's furthest atom, of Ni, moved 1.31 Å; less sure, for a rearranged joined cell and the start of a reaction or of mixing)"], "bonding": "shortest distance across 2.35 Å (Ni–Ni, the film's atom first); contacts within 1.17 times their covalent radii and 0.7 Å of both atoms' shortest: Ni–Ni 19.6 per nm² at 2.35–2.81 Å, Al–Ni 26.2 per nm² at 2.35–2.78 Å", "structure": {"cell_A": [[0.0, 4.066, 0.0], [-11.276, 0.0, 0.0], [0.0, 0.0, 38.4]], "symbols": "Th Ni Ni Th Ni Ni Th Ni Ni Th Ni Ni Th Ni Ni Th Ni Ni Th Ni Ni Th Ni Ni Th Ni Ni Th Ni Ni Th Ni Ni Th Ni Ni Ni Al Ni Al Ni Al Ni Al Ni Al Ni Al Ni Al Ni Al Ni Al Ni Al Ni Al Ni Al Ni Al Ni Al Ni Al Ni Al Ni Al Ni Al Ni Al Ni Al Ni Al Ni Al Ni Al Ni Al", "substrate_atoms": 36, "positions_from_the_learned_potential_A": [[-7.51, 0.0, 7.3], [-5.64, 2.03, 7.95], [-5.63, 4.06, 9.33], [-7.52, 2.03, 10.57], [-5.64, 4.06, 11.68], [-5.64, 2.03, 12.84], [-7.52, 4.07, 14.01], [-5.61, 1.99, 15.24], [-5.58, 4.0, 16.59], [-7.53, 1.44, 17.58], [-4.85, 0.77, 19.0], [-6.38, 3.08, 19.06], [-3.75, 0.0, 7.3], [-1.88, 2.03, 7.95], [-1.88, 4.06, 9.33], [-3.76, 2.03, 10.57], [-1.88, 4.06, 11.68], [-1.88, 2.03, 12.84], [-3.76, 4.07, 14.01], [-2.04, 2.18, 15.14], [-2.0, 0.19, 16.44], [-3.59, 2.57, 17.75], [-1.95, 0.69, 18.94], [-0.57, 2.81, 19.24], [-11.27, 0.0, 7.3], [-9.4, 2.03, 7.95], [-9.39, 4.06, 9.33], [-0.0, 2.03, 10.57], [-9.4, 4.06, 11.68], [-9.4, 2.03, 12.84], [0.0, 4.07, 14.01], [-9.27, 1.89, 15.16], [-9.33, 3.92, 16.56], [-11.27, 2.16, 16.97], [-10.48, 0.71, 18.95], [-9.06, 2.94, 19.03], [-7.64, 0.95, 30.97], [-9.05, 2.98, 31.1], [-7.64, 2.98, 28.98], [-9.05, 0.95, 29.03], [-7.64, 0.95, 27.0], [-9.05, 2.98, 26.99], [-7.63, 2.98, 24.98], [-9.05, 0.94, 24.98], [-7.64, 0.94, 22.93], [-9.04, 2.97, 23.01], [-7.66, 2.96, 21.07], [-9.0, 0.94, 20.79], [-10.46, 0.95, 30.97], [-0.6, 2.98, 31.1], [-10.46, 2.98, 28.98], [-0.6, 0.95, 29.03], [-10.46, 0.95, 27.0], [-0.6, 2.98, 26.99], [-10.47, 2.98, 24.98], [-0.6, 0.94, 24.96], [-10.46, 0.93, 22.94], [-0.61, 2.96, 22.94], [-10.37, 2.97, 21.09], [-0.59, 0.92, 20.92], [-2.01, 0.95, 30.97], [-3.42, 2.98, 31.1], [-2.01, 2.98, 28.98], [-3.42, 0.95, 29.03], [-2.01, 0.95, 27.0], [-3.42, 2.98, 26.99], [-2.01, 2.98, 24.96], [-3.42, 0.94, 24.97], [-2.02, 0.93, 22.94], [-3.44, 2.97, 22.95], [-2.11, 2.95, 20.98], [-3.42, 0.92, 20.88], [-4.82, 0.95, 30.97], [-6.23, 2.98, 31.1], [-4.83, 2.98, 28.98], [-6.23, 0.95, 29.03], [-4.82, 0.95, 27.0], [-6.23, 2.98, 26.99], [-4.83, 2.98, 24.97], [-6.23, 0.94, 24.97], [-4.83, 0.94, 22.94], [-6.21, 2.97, 22.95], [-4.81, 2.95, 20.92], [-6.27, 0.95, 20.86]], "relaxed_positions_A": [[-7.51, 0.0, 7.3], [-5.64, 2.03, 7.95], [-5.63, 4.06, 9.33], [-7.52, 2.03, 10.57], [-5.64, 4.06, 11.68], [-5.64, 2.03, 12.84], [-7.52, 4.07, 14.01], [-5.6, 2.0, 15.25], [-5.57, 4.03, 16.64], [-7.54, 1.46, 17.6], [-4.84, 0.79, 19.03], [-6.35, 3.07, 19.06], [-3.75, 0.0, 7.3], [-1.88, 2.03, 7.95], [-1.88, 4.06, 9.33], [-3.76, 2.03, 10.57], [-1.88, 4.06, 11.68], [-1.88, 2.03, 12.84], [-3.76, 4.07, 14.01], [-2.05, 2.19, 15.14], [-2.02, 0.18, 16.46], [-3.6, 2.54, 17.74], [-1.94, 0.7, 18.95], [-0.59, 2.82, 19.23], [-11.27, 0.0, 7.3], [-9.4, 2.03, 7.95], [-9.39, 4.06, 9.33], [-0.0, 2.03, 10.57], [-9.4, 4.06, 11.68], [-9.4, 2.03, 12.84], [0.0, 4.07, 14.01], [-9.27, 1.88, 15.17], [-9.33, 3.91, 16.62], [-11.27, 2.12, 16.98], [-10.5, 0.73, 18.97], [-9.09, 2.94, 19.03], [-7.65, 0.94, 31.03], [-9.06, 2.97, 31.17], [-7.65, 2.97, 29.04], [-9.06, 0.94, 29.1], [-7.65, 0.94, 27.06], [-9.06, 2.97, 27.05], [-7.64, 2.98, 25.03], [-9.05, 0.95, 25.02], [-7.64, 0.94, 22.95], [-9.05, 2.97, 23.05], [-7.66, 3.0, 21.09], [-9.01, 0.96, 20.82], [-10.47, 0.94, 31.03], [-0.6, 2.97, 31.17], [-10.47, 2.97, 29.04], [-0.6, 0.94, 29.1], [-10.47, 0.94, 27.06], [-0.6, 2.97, 27.05], [-10.47, 2.99, 25.03], [-0.6, 0.95, 25.01], [-10.45, 0.94, 22.96], [-0.61, 2.97, 22.99], [-10.39, 2.98, 21.11], [-0.59, 0.94, 20.95], [-2.01, 0.94, 31.03], [-3.42, 2.97, 31.17], [-2.01, 2.97, 29.04], [-3.42, 0.94, 29.1], [-2.01, 0.94, 27.06], [-3.42, 2.97, 27.05], [-2.01, 2.99, 25.02], [-3.42, 0.95, 25.01], [-2.02, 0.94, 22.98], [-3.44, 2.97, 22.99], [-2.08, 2.97, 21.03], [-3.41, 0.94, 20.91], [-4.83, 0.94, 31.03], [-6.24, 2.97, 31.17], [-4.83, 2.97, 29.04], [-6.24, 0.94, 29.1], [-4.83, 0.94, 27.06], [-6.24, 2.97, 27.05], [-4.83, 2.98, 25.03], [-6.24, 0.95, 25.01], [-4.84, 0.94, 22.96], [-6.22, 2.97, 22.99], [-4.82, 2.97, 20.95], [-6.28, 0.98, 20.88]], "largest_force_eV_per_A": 0.015}, "notes_on_the_results": {"warnings": ["The joined cell has rearranged, moving an atom of Ni in ThNi₂ by 1.6 Å, and another search could end elsewhere.", "Alone, the slab of ThNi₂ has rearranged, moving an atom of Ni by 2.0 Å, much as in the joined cell. Its bare levels are that slab's, and the work is measured against it."]}, "run_times": ["structure search with the learned potential PET-MAD and D3 (84 atoms): 165 s on 16 vCPUs (AMD EPYC).", "r²SCAN+rVV10 relaxation of a slab in our DFT code, 7 runs (36 to 84 atoms): 34 to 549 s each on 16 vCPUs (AMD EPYC, Intel Xeon).", "r²SCAN+rVV10 single point of a slab in our DFT code, 7 runs (36 to 84 atoms): 35 to 329 s each on 16 vCPUs (AMD EPYC, Intel Xeon)."]}